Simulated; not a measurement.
{"formula": "Pd2In3", "space_group": "P-3m1", "property": "relaxed structure and ground state", "method": {"name": "optB86b-vdW", "program": "VASP 6.6.1", "in_general": "The crystal is relaxed with density functional theory in VASP, a plane-wave PAW code, using optB86b-vdW, a nonlocal van der Waals functional, with spin. DFT starts from a learned potential's guess (PET-MAD or PET-OMat) where that lies near the starting structure, and from the starting structure too where the guess goes far. A few collinear magnetic orders are tried wherever a moment survives, and the relaxation keeps the starting symmetry unless such an order lowers it. All this is at 0 K, for perfectly ordered crystals, without zero-point energy, spin–orbit coupling or a Hubbard U. VASP gives the energies, forces and stresses, and our own optimiser moves the atoms and the cell, with the stress corrected for the finite cutoff."}, "values": {"volume_Å3_per_atom": 20.08, "density_g_per_cm3": 9.22, "formation_energy_eV_per_atom": -0.463, "band_gap_eV": 0.0, "magnetic_order": "none"}, "structure": {"cell": {"a": 4.557, "c": 5.582}, "sites": [["Pd", "2d", "1/3", "2/3", 0.1492], ["In", "1a", 0, 0, 0], ["In", "2d", "1/3", "2/3", 0.6435]], "relaxed_in": "optB86b-vdW", "starting_structure": "a calculated one from the Materials Project", "before_relaxation": {"space_group": "P-3m1", "cell": {"a": 4.561, "c": 5.564}, "sites": [["Pd", "2d", "1/3", "2/3", 0.15], ["In", "1a", 0, 0, 0], ["In", "2d", "1/3", "2/3", 0.6449]]}}, "notes_on_the_results": {"notes": ["Relaxed Pd₂In₃: space group P-3m1, 5 atoms in the primitive cell, 20.08 Å³ per atom, 9.22 g/cm³", "Neighbours: Pd has 8 In (4 at 2.76, 1 at 2.82 and 3 at 2.87 Å) and 3 Pd at 3.11 Å. In1 has 6 Pd at 2.76 Å and 6 In at 3.30 Å. In2 has 5 Pd (1 at 2.76, 1 at 2.82 and 3 at 2.87 Å) and 6 In (3 at 3.08 and 3 at 3.30 Å).", "Formation energy: −0.463 eV per atom, from fcc Pd (space group Fm-3m, ferromagnetic in optB86b-vdW, unlike the real metal) and tetragonal In (space group I4/mmm).", "Magnetism: no moments. No lower state came from starting with parallel spins.", "Band gap (optB86b-vdW): none, so it is a metal. The density of states at the Fermi level, averaged over about 0.1 eV, is 0.30 per eV per atom."]}, "run_times": {"this_calculation": ["VASP, optB86b-vdW single point, 4 runs (5 atoms): from 48 s (288 k-points, light settings) to 76 s (288 k-points, spin-polarised, light settings) on 16 vCPUs, summing to 4.1 min.", "The learned potential PET-OMat, finite-difference Hessian to precondition DFT's relaxation, 2 runs (5 atoms): 8 to 10 s each on 4 vCPUs (AMD EPYC).", "VASP, optB86b-vdW relaxation, 2 runs (5 atoms, 3 steps): 2.6 min (243 k-points) and 2.9 min (525 k-points) on 16 vCPUs.", "VASP, optB86b-vdW single point with band energies (5 atoms, 525 k-points, bands at 131 k-points): 1.9 min on 16 vCPUs (AMD EPYC).", "Together these used 3.1 vCPU-hours."]}}